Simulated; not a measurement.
{"material": "A free film of anatase (I4₁/amd) TiO2 with (100) faces, 8 layers of cations thick, in a 2×1 cell, at its crystal's own lattice, with 2 × (H2O taken up) on each face of the cell", "series": ["A free film of anatase (I4₁/amd) TiO2 with (100) faces, 8 layers of cations thick, in a 2×1 cell, at its crystal's own lattice, with n × (H2O taken up) on each face of the cell. What changes is the number n.", "A free film of anatase (I4₁/amd) TiO2 with (100) faces, 8 layers of cations thick, in a 2×1 cell, at its crystal's own lattice, with both faces ended alike. What changes is the ending."], "method": "Plane-wave PAW DFT in VASP 6.6.1, with static nuclei and a 600 eV cutoff, on a neutral periodic film of Ti32O68H8 with 14 Å of vacuum and a dipole correction. It was cut from the crystal's r²SCAN+rVV10 structure (indexed on a cell of 3.775, 3.775 and 9.530 Å at 90.0°, 90.0° and 90.0°), with a face of 7.549 × 9.530 Å at 90.0°. Energies are on a 2×1 k-mesh that is shifted off Γ. Levels are on a 2×2 one with Γ, which can miss a band's edge, and so are HSE06's energies, as differences from r²SCAN+rVV10's. One-shot HSE06 is HSE06's energy and levels on r²SCAN+rVV10's orbitals, without self-consistency. There is no vibrational energy, substrate or electrode. The learned potential PET-MAD, with an electrostatic term of ours, relaxed 638 arrangements of a face on 1 cut of the crystal, with the inside held, and then 48 whole films. With its steps, r²SCAN+rVV10 relaxed 4 structures, and this is the lowest that keeps the phase. The others ended +0.18, +0.18 and +0.18 eV from it. No larger cell was searched, and no other phase unless the film fell into it. Its cations were cut only as they can be in the face's smallest cell. Every atom was free, with no symmetry. The other functionals' values are single points on that structure and on its crystal's. By our own marks, a film keeps its phase if at most a twentieth of its middle layers' bonds break, as few are new, and as vectors they lie within 0.35 Å of the crystal's on average. A bond that moves by over 1.2 Å counts as broken.", "known_errors": ["r²SCAN+rVV10's adsorption energies of water, with no vibrations, against 10 heats measured on oxides' powders: 39% off on average (our mark is 25%), and 10 are too large in size; the changes between them are 59% off (mark 50%), and 26 of 33 go the right way. This missed our marks.", "r²SCAN+rVV10's adsorption energies of water and ammonia, with no vibrations, against 6 from thermal desorption off single faces of TiO2 and MgO: 24% off on average (our mark is 25%), and 5 are too large in size; the changes between them are 40% off (mark 50%), and 6 of 6 go the right way. This met our marks.", "r²SCAN+rVV10's surface energies with water, against 7 measured on powders: 62% off on average (our mark is 25%), and 0 are too large in size; the changes between them are 92% off (mark 50%), and 13 of 17 go the right way. This missed our marks.", "The crystals' ionisation energies in HSE06, one-shot or self-consistent, against 9 from photoemission on oxides and GaN: 7% off on average (our mark is 10%), and 3 are too large in size; the changes between them are 71% off (mark 50%), and 24 of 27 go the right way. This missed our marks.", "A search with twice the effort, from another seed, found a lower form, by over 0.02 J/m², in 3 of 34 films with an ending or moved ions that keep their phase. The largest gain was 0.09 J/m², or 8% of their mean surface energy.", "The records give the forms so found, but a film with no such start may have missed as much.", "With hydrogen on the faces, the levels depend on which of several nearly tied arrangements is lowest. In 33 of our first 94 watered films with several forms, those within 0.1 eV of each other differed by over 0.5 eV in the vacuum's step, and by up to 1.9 eV, or 30% of an ionisation energy.", "In PBEsol, Quantum ESPRESSO's energies for each area differ from VASP's by 1.1% on average, in 82 of our bare films.", "On average over the 83 of our bare TiO2 films that had both, one-shot HSE06 differs from self-consistent HSE06 by 1.2% in the energy for each area, -0.04 eV (-0.4%) in the ionisation energy and +0.40 eV (+10.1%) in the gap.", "All these functionals put the anatase, brookite and α-PbO₂-type crystals under rutile, but calorimetry has the first two 27 and 7 meV per cation over it (Ranade et al., 2002), so comparisons of TiO2's phases are biased against rutile."], "thickness_at_the_crystal's_density_nm": 1.51, "r²SCAN+rVV10_phase": "Of the 120 bonds that its middle has as cut, it has broken 0, and it has made 0 new. As vectors they lie 0.11 Å from the crystal's. The coordination there is 5.9. So it keeps its phase.", "energies": {"about": "The film's energy over that of its crystal and the gases, for the area of its two faces, so it's their mean. The cell takes up 4 H2O, as free molecules at 0 K.", "surface_energy_J_per_m2": {"r²SCAN+rVV10": 0.513, "r²SCAN": 0.377, "PBEsol": 0.336, "LDA": 0.415, "one-shot HSE06": 0.329, "spread_as_percent_of_the_main_value": 36}, "the_compound's_usual_phase": "rutile (P4₂/mnm)", "the_film's_energy_over_that_phase's_crystal_and_the_gases_meV_per_cation": {"r²SCAN+rVV10": 139.7, "r²SCAN": 63.2, "PBEsol": 30.8, "LDA": 80.8, "one-shot HSE06": 1.9}, "its_own_crystal's_part_of_that_meV_per_cation": {"r²SCAN+rVV10": -4.3, "r²SCAN": -42.5, "PBEsol": -63.4, "LDA": -35.8, "one-shot HSE06": -90.5}, "coverage": "2.78 × (H2O taken up) per nm²", "energy_of_the_change_from_the_bare_film_eV": {"for": "each (H2O taken up)", "r²SCAN+rVV10": -1.023, "r²SCAN": -0.913, "PBEsol": -0.801, "LDA": -1.103, "one-shot HSE06": -0.806, "methods_agree_on_the_sign": "yes"}}, "r²SCAN+rVV10_stress": {"about": "The film's stress beyond its crystal's, as the mean of its two faces. It's positive where a face would shrink, and x is along the cell's first axis.", "surface_stress_N_per_m": {"xx": 1.82, "yy": 1.23, "xy": 0.0}}, "levels_eV": {"the_top's_vacuum_over_the_bottom's": {"r²SCAN+rVV10": -0.01, "r²SCAN": -0.01, "PBEsol": -0.01, "LDA": -0.01}, "about_the_edges": "Against the vacuum beside each face. The film's own edges are its last filled and first empty levels, wherever in the film they lie. The crystal's edges are those of the bulk, placed by the mean potential at the middle layers' cations, so they leave out surface states and confinement.", "the_film's_own_edges": {"r²SCAN+rVV10": {"top": {"ionisation_energy": 7.11, "electron_affinity": 4.29}, "bottom": {"ionisation_energy": 7.11, "electron_affinity": 4.3}, "gap": 2.82}, "one-shot HSE06": {"top": {"ionisation_energy": 7.79, "electron_affinity": 3.47}, "bottom": {"ionisation_energy": 7.8, "electron_affinity": 3.47}, "gap": 4.33}}, "the_crystal's_edges": {"r²SCAN+rVV10": {"top": {"ionisation_energy": 7.05, "electron_affinity": 4.5}, "bottom": {"ionisation_energy": 7.06, "electron_affinity": 4.51}, "gap": 2.55}, "one-shot HSE06": {"top": {"ionisation_energy": 7.74, "electron_affinity": 3.69}, "bottom": {"ionisation_energy": 7.75, "electron_affinity": 3.69}, "gap": 4.06}}, "change_in_the_crystal's_ionisation_energy_from_the_bare_film_as_the_faces'_mean": {"r²SCAN+rVV10": -0.36, "one-shot HSE06": -0.35, "methods_agree_on_the_sign": "yes"}}, "r²SCAN+rVV10_structure": {"about": "Coordinations are Hoppe's effective ones, with their weighted bond lengths. An anion's charge is Bader's, with its hydrogens'. A face's anions are those down to 1.2 Å under its outer layer of cations.", "space_group_within_0.05_A": "P2", "its_cut_leaves_two_like_faces": true, "the_crystal": {"coordination": 6.0, "bond_A": 1.945, "bader_charge_e": 2.36, "anions": ["8 O on 3 cations at 1.95 Å, -1.18 e"]}, "layers_of_cations_from_the_top": {"coordination": [5.0, 5.8, 5.9, 5.9, 5.9, 5.9, 5.8, 5.0], "bond_A": [1.913, 1.948, 1.942, 1.946, 1.946, 1.942, 1.948, 1.913], "bader_charge_e": [2.33, 2.35, 2.36, 2.36, 2.36, 2.36, 2.35, 2.33]}, "spacings_between_them_A": [1.887, 1.924, 1.87, 1.914, 1.87, 1.924, 1.887], "their_changes_from_the_crystal's_percent": [0.0, 1.9, -0.9, 1.4, -0.9, 2.0, 0.0], "each_face's_anions_and_any_foreign_ones_inside": {"top": ["2 O on 2 cations at 1.84 Å, -1.06 e", "4 O on 3 cations at 1.97 Å, -1.22 e", "2 OH on 1 cation at 1.83 Å, -0.54 e", "2 OH on 2 cations at 2.01 Å, -0.62 e"], "bottom": ["2 O on 2 cations at 1.84 Å, -1.06 e", "4 O on 3 cations at 1.97 Å, -1.22 e", "2 OH on 1 cation at 1.83 Å, -0.54 e", "2 OH on 2 cations at 2.01 Å, -0.62 e"]}, "cell_A": [[7.549, 0.0, 0.0], [0.0, 9.53, 0.0], [0.0, 0.0, 32.3]], "fractional_positions": {"H": "0.3897 0.7987 0.7825; 0.8867 0.7983 0.7823; 0.0077 0.0369 0.7274; 0.5082 0.0369 0.7274; 0.0089 0.7131 0.2726; 0.5085 0.7131 0.2726; 0.3866 0.9517 0.2177; 0.8890 0.9515 0.2175", "O": "0.9995 0.7852 0.7688; 0.5019 0.7852 0.7688; 0.2508 0.7211 0.7091; 0.0010 0.5496 0.7089; 0.5010 0.5496 0.7089; 0.7508 0.7212 0.7088; 0.0015 0.9691 0.7054; 0.5012 0.9691 0.7054; 0.2505 0.3193 0.7046; 0.7505 0.3192 0.7046; 0.9988 0.8042 0.6483; 0.4983 0.8042 0.6483; 0.0001 0.2191 0.6478; 0.5001 0.2191 0.6478; 0.7500 0.0546 0.6461; 0.2500 0.0546 0.6460; 0.2503 0.4776 0.6442; 0.7503 0.4774 0.6442; 0.7495 0.7173 0.5887; 0.2495 0.7173 0.5887; 0.2498 0.3034 0.5885; 0.7498 0.3034 0.5885; 0.0000 0.9646 0.5878; 0.5002 0.9646 0.5878; 0.4997 0.5509 0.5860; 0.9996 0.5509 0.5860; 0.9998 0.2095 0.5306; 0.4997 0.2095 0.5306; 0.9996 0.7946 0.5298; 0.4997 0.7946 0.5298; 0.2498 0.0438 0.5290; 0.7498 0.0438 0.5289; 0.2497 0.4610 0.5278; 0.7497 0.4611 0.5278; 0.2497 0.2888 0.4721; 0.7497 0.2888 0.4721; 0.2498 0.7060 0.4710; 0.7498 0.7060 0.4710; 0.9996 0.9552 0.4701; 0.4995 0.9552 0.4701; 0.4998 0.5403 0.4693; 0.9998 0.5402 0.4693; 0.9996 0.1989 0.4139; 0.4996 0.1989 0.4139; 0.0003 0.7852 0.4121; 0.5001 0.7852 0.4121; 0.2497 0.4465 0.4114; 0.7497 0.4464 0.4114; 0.7494 0.0325 0.4113; 0.2494 0.0325 0.4112; 0.2502 0.2724 0.3557; 0.7502 0.2723 0.3557; 0.7499 0.6952 0.3540; 0.2499 0.6953 0.3539; 0.9999 0.5308 0.3521; 0.5000 0.5308 0.3521; 0.9981 0.9457 0.3517; 0.4985 0.9457 0.3517; 0.2502 0.4307 0.2953; 0.7502 0.4306 0.2953; 0.0011 0.7808 0.2945; 0.5014 0.7808 0.2945; 0.0008 0.2003 0.2911; 0.5007 0.2003 0.2911; 0.2506 0.0287 0.2911; 0.7506 0.0288 0.2908; 0.0013 0.9647 0.2312; 0.4994 0.9648 0.2312", "Ti": "0.0046 0.7603 0.7127; 0.5047 0.7603 0.7127; 0.2509 0.5092 0.6982; 0.7509 0.5092 0.6982; 0.7501 0.2611 0.6496; 0.2501 0.2611 0.6496; 0.9997 0.0097 0.6445; 0.4997 0.0097 0.6445; 0.9994 0.7586 0.5916; 0.4994 0.7586 0.5916; 0.2495 0.5101 0.5833; 0.7495 0.5101 0.5833; 0.2498 0.2507 0.5321; 0.7498 0.2507 0.5321; 0.9997 0.0001 0.5271; 0.4997 0.0001 0.5270; 0.9998 0.7497 0.4729; 0.4998 0.7497 0.4729; 0.2498 0.4991 0.4678; 0.7498 0.4991 0.4678; 0.2495 0.2397 0.4166; 0.7495 0.2397 0.4166; 0.9994 0.9912 0.4083; 0.4994 0.9912 0.4083; 0.9997 0.7402 0.3555; 0.4997 0.7402 0.3555; 0.7500 0.4888 0.3503; 0.2500 0.4888 0.3503; 0.2507 0.2407 0.3017; 0.7507 0.2407 0.3017; 0.0044 0.9897 0.2872; 0.5043 0.9897 0.2872"}}, "run_times": ["a crystal's r²SCAN+rVV10 relaxation in VASP, with steps from PET-MAD, 2 runs (6 atoms): 218 to 370 s each on 8 vCPUs (AMD EPYC, Intel Xeon).", "a search of the faces with the learned potential PET-MAD, 5 runs (48 to 108 atoms): 170 to 1,326 s each on 16 vCPUs (AMD EPYC, Intel Xeon).", "a film's r²SCAN+rVV10 relaxation in VASP, with steps from PET-MAD (48 atoms): 878 s on 16 vCPUs (AMD EPYC).", "a film's r²SCAN+rVV10 relaxation in VASP, with steps from PET-MAD, 4 runs (108 atoms): 1,532 to 2,719 s each on 32 vCPUs (AMD EPYC, Intel Xeon).", "relaxations with the learned potential PET-MAD (108 atoms): 52 s on 8 vCPUs (Intel Xeon).", "a film's single points in VASP, in r²SCAN+rVV10, r²SCAN, PBEsol and the LDA, with Bader's charges by critic2 (108 atoms): 5,340 s on 32 vCPUs (AMD EPYC).", "a film's one-shot HSE06 single point in VASP, after one in r²SCAN+rVV10 (108 atoms): 4,431 s on 32 vCPUs (AMD EPYC).", "a crystal's single points in VASP, in r²SCAN+rVV10, r²SCAN, PBEsol and the LDA, with Bader's charges by critic2, 4 runs (6 to 12 atoms): 139 to 361 s each on 8 vCPUs (AMD EPYC).", "a crystal's one-shot HSE06 single point in VASP, after one in r²SCAN+rVV10 (12 atoms): 344 s on 16 vCPUs (AMD EPYC).", "a crystal's one-shot HSE06 single point in VASP, after one in r²SCAN+rVV10, 3 runs (6 atoms): 133 to 351 s each on 8 vCPUs (AMD EPYC).", "a film's single points in VASP, in r²SCAN+rVV10, r²SCAN, PBEsol and the LDA, with Bader's charges by critic2 (48 atoms): 1,056 s on 16 vCPUs (AMD EPYC).", "a film's one-shot HSE06 single point in VASP, after one in r²SCAN+rVV10 (48 atoms): 1,343 s on 16 vCPUs (Intel Xeon).", "a molecule's r²SCAN+rVV10 relaxation in VASP, and its single points in the other functionals (3 atoms): 457 s on 16 vCPUs (AMD EPYC)."]}